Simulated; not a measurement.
{"formula": "Y4Ga2O9", "space_group": "P2_1/c", "property": "point defect", "of": {"defect": "O vacancy", "site": ["O", "4e", 0.3213, 0.7315, 0.387]}, "method": {"name": "DD-RSH-CAM supercell at one k-point, with the atoms held where r²SCAN left them after a search in PBEsol, and corrected for its size", "program": "VASP 6.6.1, with our DFT code for the band gap and the permittivities, and pydefect 0.10.1 for the correction", "known_error": "Seven anion vacancies' levels were 0.2 eV from measured ones on average."}, "notes": ["Charges from +2 to 0 were calculated, in a supercell of 120 atoms whose images lie 11.4 Å apart. There, at one mean-value k-point, away from Γ, VASP relaxed ten defect structures with PBEsol, and then, with r²SCAN, the best at each charge that the defect held. A relaxation stops, often at its first step in the second functional, once it is predicted to gain under 4 meV more in the first or 8 meV in the second, and that gain is counted. One that runs out of steps may have up to 50 meV left. The size correction (after Kumagai and Oba) uses a static permittivity of 12.8 to 14.7 by axis. Of three sites it is on the one that is lowest at a charge of +2, by 0.41 and 0.91 eV in PBEsol. Its other charges were started only there, and on another site its levels may differ. Of the nine sites that O has, only three were calculated.", "Only the nearest neighbours are listed, so longer bonds may be left out.", "In our tests on nine oxides of Zn, Cd or main-group metals, DD-RSH-CAM's gap was always wider than the measured one, by 0.7 eV on average. So this gap may be too wide, and levels may lie nearer one edge or both than is given.", "The remaining notes are on the crystal's structure and ground state.", "The gap in r²SCAN is typically 20 to 30% too narrow, by our tests."], "caution": "Some of these results are doubtful; see the notes after them.", "values": {"host_band_gap_eV": 6.89, "stable_charges": [2, 0], "further_charges_may_be_stable": true, "transition_levels": [{"charges": "+2/0", "above_valence_band_eV": 4.23, "below_conduction_band_eV": 2.66}]}, "structure": {"cell": {"a": 7.359, "b": 10.535, "c": 11.307, "beta": 107.87}, "sites": [["Y", "4e", 0.0841, 0.115, 0.4095], ["Y", "4e", 0.236, 0.6183, 0.7201], ["Y", "4e", 0.2741, 0.1001, 0.7995], ["Y", "4e", 0.4079, 0.6309, 0.058], ["Ga", "4e", 0.0851, 0.6729, 0.3914], ["Ga", "4e", 0.4463, 0.1678, 0.1209], ["O", "4e", 0.0251, 0.5149, 0.3266], ["O", "4e", 0.0351, 0.2345, 0.7478], ["O", "4e", 0.1179, 0.7393, 0.5455], ["O", "4e", 0.1882, 0.0058, 0.6052], ["O", "4e", 0.3136, 0.2356, 0.9719], ["O", "4e", 0.3213, 0.7315, 0.387], ["O", "4e", 0.3342, 0.0009, 0.3915], ["O", "4e", 0.4333, -0.0018, 0.141], ["O", "4e", 0.4783, 0.2467, 0.7688]], "relaxed_in": "r²SCAN", "starting_structure": "a calculated one from the Materials Project"}, "ground_state": {"method": "r²SCAN", "program": "our DFT code", "energy_above_hull_meV_per_atom": 29, "magnetic_order": "none"}, "notes_on_the_results": {"notes": ["VASP then ran DD-RSH-CAM on three of the defect's structures and on the perfect cell, with the atoms held. Those are the states that were stable in r²SCAN or might become so, and the hybrid hasn't tested any other charge. The valence-band top is the perfect cell's highest level, moved by r²SCAN's step from its k-point to the true top, and the gap of 6.9 eV is DD-RSH-CAM's by our DFT code. DD-RSH-CAM's share of exact exchange falls from 100% at short range to 28% at long range, which is the inverse of the crystal's electronic permittivity, and is half way between at 0.3 Å.", "As the Fermi level rises through the gap, the defect's charge goes from +2 to 0. (+2/0) lies 4.23 eV above the valence-band top and 2.66 eV below the conduction-band bottom. It takes more than one electron at once (negative U), and there the charge +1 lies 0.64 eV higher. No negative state was found to be stable in the gap.", "Counting from the valence-band top, the study from r²SCAN's energies, in HSE06's gap of 5.3 eV, has (+2/0) at 2.89 eV. That puts (+2/0) 2.44 eV below HSE06's conduction-band bottom.", "At a charge of +2, one O atom nearby moves 1.3 Å towards the site, and then has 2 Ga at 1.83 to 1.91 Å and 1 Y at 2.30 Å. At a charge of 0, its 2 nearest Ga (at first 1.86 Å away) move about 0.4 Å inwards.", "At a charge of 0, DD-RSH-CAM leaves a force of 0.9 eV/Å, net of any in the perfect cell, on an atom, so that state might gain up to some tenths of an eV by relaxing.", "No run was made at a negative charge, since the search stops where PBEsol shows no level of the defect's own for more electrons, so such a state isn't ruled out."]}, "run_times": {"this_property": ["Our DFT code, r²SCAN DFPT permittivity and Born charges with their ground state (60 atoms, 12 k-points, further k-points of its own for the field's response): 83 s on 16 vCPUs (AMD EPYC).", "Our DFT code, RPA@r²SCAN dielectric matrix at one q-point with its ground state (60 atoms, 2 k-points, 3,480 empty bands, 100 eV screening cutoff): 14 min on 16 vCPUs (Intel Xeon).", "Our DFT code, DD-RSH-CAM single point (60 atoms, 6 k-points): 3.6 min on 32 vCPUs (Intel Xeon).", "Our DFT code, DD-RSH-CAM's screened stand-in single point with band energies (60 atoms, 6 k-points, bands at 1 k-point): 3.6 min on 32 vCPUs (Intel Xeon).", "Our DFT code, r²SCAN single point (60 atoms, 12 k-points): 13 s on 16 vCPUs (Intel Xeon).", "Our DFT code, HSE06 single point with band energies (60 atoms, 6 k-points, bands at 1 k-point): 2.7 min on 32 vCPUs (Intel Xeon).", "Our DFT code, r²SCAN single point with band energies (60 atoms, 24 k-points, bands at 4 k-points): 22 s on 16 vCPUs (Intel Xeon).", "Our DFT code, r²SCAN DFPT Γ-point phonons, permittivity and Born charges with their ground state (60 atoms, 12 k-points, further k-points of its own for the field's response): 8.4 min on 16 vCPUs (Intel Xeon).", "pydefect, finite-size charge corrections, 10 runs: 1 to 3 s each on 4 vCPUs, summing to 20 s.", "Its runs, timed or not, include those on the perfect crystal, and the semilocal search for the defect's structures."]}}